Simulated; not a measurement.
{"formula": "Ba6PS2At3", "space_group": "C2/m", "property": "electric field gradients and quadrupole couplings", "method": {"name": "r²SCAN+rVV10", "program": "dft", "known_error": "In our tests on 74 crystals, 83 quadrupole couplings of various elements lay typically 10% from the measured ones, and within 25% four times in five, though small ones can be far off."}, "notes": ["The gradients are for atoms at rest. Vzz is the tensor's principal value of largest size. A coupling is the size of eQVzz/h, for the isotope's tabulated quadrupole moment Q (Stone, IAEA, INDC(NDS)-0833, 2021). A site's number counts its element's sites in the structure's order.", "Spin–orbit coupling is left out, which can move the gradients at and beside At. In our tests it moved some heavy elements' by next to nothing, and Bi's in Bi₂Se₃ by over half.", "We haven't compared a gradient at At1 and At2 with measurement, so the known error doesn't cover it.", "The remaining notes are on the crystal's structure and ground state.", "Nearly all the compounds of At from which the hull is built are copies of like elements' compounds, so a missing competing phase is likelier than usual.", "Spin–orbit coupling, left out unless a result names it, is strong in At. In our r²SCAN tests it raised four astatides' formation energies by 0.2 eV per At atom, lowered KAtF₄'s by as much, and narrowed the astatides' gaps by up to 0.9 eV."], "structure": {"cell": {"a": 8.028, "b": 13.916, "c": 8.748, "beta": 107.83}, "sites": [["Ba", "4i", 0.2653, 0, 0.7997], ["Ba", "8j", 0.2327, 0.166, 0.2003], ["P", "2a", 0, 0, 0], ["S", "4g", 0, 0.3334, 0], ["At", "2d", 0, 0.5, 0.5], ["At", "4h", 0, 0.1664, 0.5]], "relaxed_in": "r²SCAN+rVV10", "starting_structure": "a guess, made by putting other elements into another crystal's structure, with its cell estimated from like compounds, by learned potentials and a fit to DFT's volumes"}, "values": {"sites": {"Ba1": {"Vzz_1e21_V_per_m2": -3.23, "asymmetry": 0.13, "isotope": "137Ba", "quadrupole_coupling_size_MHz": 18.4, "highest_NQR_line_MHz": 9.24}, "Ba2": {"Vzz_1e21_V_per_m2": -3.24, "asymmetry": 0.14, "isotope": "137Ba", "quadrupole_coupling_size_MHz": 18.5, "highest_NQR_line_MHz": 9.26}, "P": {"Vzz_1e21_V_per_m2": 0.9, "asymmetry": 0.0}, "S": {"Vzz_1e21_V_per_m2": 0.68, "asymmetry": 0.0, "Vzz_axis": "at 58° to its shortest bond (to Ba)", "isotope": "33S", "quadrupole_coupling_size_MHz": 1.14, "highest_NQR_line_MHz": 0.569}, "At1": {"Vzz_1e21_V_per_m2": 10.5, "asymmetry": 0.31}, "At2": {"Vzz_1e21_V_per_m2": 10.3, "asymmetry": 0.13}}}, "ground_state": {"method": "r²SCAN+rVV10", "program": "dft", "energy_above_hull_meV_per_atom": 0, "magnetic_order": "none"}, "notes_on_the_results": {"notes": ["By Löwdin's projections, S's p orbital along the axis of Vzz holds 1.60 electrons, and the two across it 1.59 each on average. These counts move charge from anions to cations, so they compare only between sites with like neighbours, and to about 0.03 electron. In our tests an imbalance of under 0.2 electron followed the gradient poorly.", "At Ba1, Ba2, P, At1 and At2, a coarser mesh of k-points may change the gradient by up to a quarter, or by 0.04 × 10²¹ V/m² where it is small."]}, "run_times": {"this_property": ["r²SCAN+rVV10 single point with electric field gradients, 2 runs (12 atoms): 23 s (448 k-points) and 38 s (192 k-points) on 16 vCPUs.", "r²SCAN+rVV10 single point (12 atoms, 192 k-points): 53 s on 16 vCPUs (Intel Xeon).", "Together these used 30 vCPU-minutes."]}}